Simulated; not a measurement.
{"formula": "LaAsO3", "space_group": "P2_1/c", "property": "effective masses", "method": {"name": "r²SCAN without spin–orbit coupling or phonons, as the bare bands' conductivity masses, averaged over each edge's carriers at 300 K", "program": "The DFT code and BoltzTraP2 26.3.1", "known_error": "In our tests against HSE06 with spin–orbit coupling, r²SCAN's mean masses were 8% off for the electrons of 12 semiconductors and 13% off for the holes of nine, which were mostly too light."}, "notes": ["A carrier's mass is the harmonic mean over directions.", "The distance to the next band is the least at one k-point, among the states within 0.1 eV of the edge.", "Coordinates of k are in the reciprocal axes of the conventional cell.", "The remaining notes are on the crystal's structure and ground state.", "The gap in r²SCAN is typically 20 to 30% too narrow, by our tests."], "structure": {"cell": {"a": 6.48, "b": 7.035, "c": 8.512, "beta": 128.62}, "sites": [["La", "4e", 0.1473, 0.1443, 0.3708], ["As", "4e", 0.3687, 0.6701, 0.6146], ["O", "4e", 0.086, 0.6762, 0.9774], ["O", "4e", 0.2104, 0.0192, 0.9439], ["O", "4e", 0.3728, 0.6039, 0.816]], "relaxed_in": "r²SCAN", "starting_structure": "a calculated one from the Alexandria database"}, "values": {"electron_mass_mₑ": 1.4, "electron_masses_by_direction_mₑ": {"at 2° from the normal to the bc plane": 0.72, "at 2° from c": 1.7, "along b": 7.0}, "electron_density_of_states_mass_mₑ": 2.2, "effective_density_of_conduction_states_at_300_K_per_cm3": 8e+19, "conduction_bottom_at": "zone-boundary point k = (0.5, 0, 0)", "distance_to_the_next_conduction_band_eV": 0.06, "hole_mass_mₑ": 2.4, "hole_masses_by_direction_mₑ": {"at 11° from a": 0.91, "along b": 14, "at 11° from the normal to the ab plane": 15}, "hole_density_of_states_mass_mₑ": 6.9, "effective_density_of_valence_states_at_300_K_per_cm3": 4.6e+20, "valence_top_at": "zone-boundary point k = (0.5, 0, 0)", "distance_to_the_next_valence_band_eV": 0.0}, "ground_state": {"method": "r²SCAN", "program": "dft", "energy_above_hull_meV_per_atom": 0, "magnetic_order": "none"}, "run_times": {"this_property": ["r²SCAN single point with band energies, 6 runs (20 atoms, 36 k-points): from 12 s (bands at 44 k-points) to 42 s (bands at 320 k-points) on 16 vCPUs (AMD EPYC), summing to 2.5 min.", "r²SCAN single point with band energies (20 atoms, 36 k-points, bands at 1 k-point): 11 s on 4 vCPUs (AMD EPYC).", "BoltzTraP2, band interpolation and Boltzmann transport (20 atoms, 7 bands, 602 irreducible k-points): 28 s on 4 vCPUs (Intel Xeon).", "Together these used 42 vCPU-minutes."]}}